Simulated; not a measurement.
{"formula": "Li3Gd(BO3)2", "space_group": "P2_1/c", "property": "Bader charges", "method": {"name": "r²SCAN, with Bader's analysis of the density", "program": "our DFT code", "known_error": "In our tests on over 100 crystals, our DFT code's and VASP's mean charges of an element differed by 0.01 e in the median, and by about 0.3 e at most, in perchlorates, where our DFT code's match a calculation with all the electrons."}, "notes": ["Sites are numbered by element in the order of the structure's list, and are given only where an element's atoms differ by 0.05 e or more.", "A Bader charge is not an oxidation state: in a salt it's usually smaller, and in an alloy it also counts how the atoms share the space.", "Our own script averages the atoms' charges, and gives any maximum of the density on a bond between two like atoms of a non-metal or metalloid to those atoms.", "The remaining notes are on the crystal's structure and ground state.", "The gap in r²SCAN is typically 20 to 30% too narrow, by our tests.", "r²SCAN can choose the wrong magnetic order, or give one to a crystal that really has none."], "caution": "The crystal's structure or ground state is in some doubt; see the notes after the results.", "structure": {"cell": {"a": 8.732, "b": 6.393, "c": 10.071, "beta": 117.01}, "sites": [["Li", "4e", 0.1054, 0.2437, 0.478], ["Li", "4e", 0.2041, 0.5613, 0.1662], ["Li", "4e", 0.3366, 0.7209, 0.5419], ["Gd", "4e", 0.3175, 0.0265, 0.2995], ["B", "4e", 0.0409, 0.6632, 0.8235], ["B", "4e", 0.4482, 0.1702, 0.1066], ["O", "4e", 0.0888, 0.7108, 0.7132], ["O", "4e", 0.1176, 0.2097, 0.6871], ["O", "4e", 0.1643, 0.5598, 0.9484], ["O", "4e", 0.2968, 0.0636, 0.0595], ["O", "4e", 0.4401, 0.6788, 0.2424], ["O", "4e", 0.4905, 0.2163, 0.5125]], "relaxed_in": "r²SCAN", "starting_structure": "a measured one from the Crystallography Open Database"}, "values": {"mean_charges_e": {"Li": 0.9, "Gd": 2.21, "B": 2.41, "O": -1.62}, "charges_of_unlike_sites_e": {"O1": -1.62, "O2": -1.62, "O3": -1.64, "O4": -1.62, "O5": -1.62, "O6": -1.58}, "mean_basin_volumes_Å3": {"Li": 3.0, "Gd": 14.1, "B": 1.6, "O": 16.5}}, "ground_state": {"method": "r²SCAN", "program": "our DFT code", "energy_above_hull_meV_per_atom": 0, "magnetic_order": "antiferromagnetic", "kind_of_order_is_decided_in_this_method": false}, "notes_on_the_results": {"notes": ["The remaining notes are on the crystal's structure and ground state.", "The magnetic order is undecided, since the lowest states are too close to rank with confidence."]}, "run_times": {"this_property": ["Our DFT code, r²SCAN single point with Bader charges (48 atoms, 84 k-points, spin-polarised): 2.6 min on 16 vCPUs (AMD EPYC)."]}}